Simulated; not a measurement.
{"series": "Ir(acac)2* → Ir(CH3C(O)CC(CH3)O)(acac)* + H* (acac is acetylacetonate, C5H7O2), on the clean faces of conductors", "what_changes": "the face", "about": "These values are gathered from the members' own records, and the series may have further members that aren't given here. A pair of members is compared in the methods that have both. The methods disagree on it if two put it in opposite orders, each by more than any stated margin, and it's otherwise too close to tell if one is within that margin. Signs are counted likewise. A percentage is null where the mean size is within the margin. Agreement between methods doesn't show that they're right.", "quantities": [{"quantity": "the reaction's energy, in eV", "methods_and_checks": ["Plane-wave PAW DFT. rev-vdW-DF2 made the structures and vibrations, from starts that learned potentials proposed, and r²SCAN+rVV10, optB88-vdW and RPBE are single points on those structures. optB88-vdW is close kin to rev-vdW-DF2, so their agreement shows little, and RPBE has no dispersion, so it binds large fragments too weakly. A star marks what is adsorbed. Each fragment is alone in its cell on a clean face, where a film that grows is crowded and rough. Energies are electronic, with no zero-point energy unless they say so. Against 9 binding energies of H, O and small molecules on Ru, Rh and Ir, derived from measurements, the mean absolute error was 0.33 eV (29% of the mean size) in rev-vdW-DF2, 0.49 (43%) in r²SCAN+rVV10, 0.33 (29%) in optB88-vdW and 0.29 (25%) in RPBE. In rev-vdW-DF2, all of them were too strong. RPBE's error is mostly that of NH₃ and two alkanes, which it binds too weakly or not at all. In rev-vdW-DF2, 7 differences between them of over 0.2 eV (0.61 on average) were 25% off, and 100% had the right sign. So rev-vdW-DF2 missed our pass mark (0.2 eV and 25%, with differences under 50% off and 85% right in sign). Trends between faces are barely tested. No measured case had a halogen, a precursor or a large ligand, or was on Mo or a compound. In all 26 whole reactions that were checked against tabulated enthalpies (of metal halides, carbonyls and RuO₄), all four methods put the way from the gaseous precursor to the film too far uphill, by a mean 1.6 to 1.9 eV a molecule (47% to 57% of the mean size). Their spread doesn't show this error, and how it's shared among the steps is unknown."], "members": [{"member": "Ir(111)", "rev-vdW-DF2": -0.8, "r²SCAN+rVV10": -0.83, "optB88-vdW": -0.54, "RPBE": -0.56}, {"member": "Ir(211)", "rev-vdW-DF2": -0.57, "r²SCAN+rVV10": -0.63, "optB88-vdW": -0.56, "RPBE": -0.69}], "agreement": {"margin": 0.05, "all methods but RPBE": {"on_each_member's_sign": {"agree": 2, "disagree": 0}, "on_each_pair's_order": {"agree": 0, "disagree": 0, "too_close_to_tell": 1}}, "all methods": {"on_each_member's_sign": {"agree": 2, "disagree": 0}, "on_each_pair's_order": {"agree": 0, "disagree": 1}}, "r²SCAN+rVV10 against rev-vdW-DF2": {"on_each_member's_sign": {"agree": 2, "disagree": 0}, "on_each_pair's_order": {"agree": 1, "disagree": 0}, "mean_difference": -0.045, "mean_absolute_difference_as_percent_of_the_mean_size": 6.6, "mean_absolute_difference_in_changes_between_members_as_percent_of_their_mean_size": 13.0}, "optB88-vdW against rev-vdW-DF2": {"on_each_member's_sign": {"agree": 2, "disagree": 0}, "on_each_pair's_order": {"agree": 0, "disagree": 0, "too_close_to_tell": 1}, "mean_difference": 0.135, "mean_absolute_difference_as_percent_of_the_mean_size": 19.7, "mean_absolute_difference_in_changes_between_members_as_percent_of_their_mean_size": 108.7}, "RPBE against rev-vdW-DF2": {"on_each_member's_sign": {"agree": 2, "disagree": 0}, "on_each_pair's_order": {"agree": 0, "disagree": 1}, "mean_difference": 0.06, "mean_absolute_difference_as_percent_of_the_mean_size": 26.3, "mean_absolute_difference_in_changes_between_members_as_percent_of_their_mean_size": 156.5}}}, {"quantity": "the barrier, as the rise from the reactants to the highest of them, the top and the products, in eV", "methods_and_checks": ["Plane-wave PAW DFT. rev-vdW-DF2 made the structures and vibrations, from starts that learned potentials proposed, and r²SCAN+rVV10, optB88-vdW and RPBE are single points on those structures. optB88-vdW is close kin to rev-vdW-DF2, so their agreement shows little, and RPBE has no dispersion, so it binds large fragments too weakly. A star marks what is adsorbed. Each fragment is alone in its cell on a clean face, where a film that grows is crowded and rough. Energies are electronic, with no zero-point energy unless they say so. Against 15 barriers of small molecules on Ru, Rh, Ir and NiAl, derived from measurements (three are those of functionals that match molecular beams, one of them RPBE), the mean absolute error was 0.41 eV (46% of the mean size) in rev-vdW-DF2, 0.50 (55%) in r²SCAN+rVV10, 0.35 (39%) in optB88-vdW and 0.16 (18%) in RPBE. On average rev-vdW-DF2 put the 7 from the gas 0.56 eV (77%) too low, the 5 splittings on the surface 0.29 eV (31%) too low and the 3 recombinations 0.28 eV (22%) too high. In rev-vdW-DF2, 29 differences between them of over 0.2 eV (0.87 on average) were 58% off, and 86% had the right sign. So rev-vdW-DF2 missed our pass mark (0.2 eV and 25%, with differences under 50% off and 85% right in sign). RPBE met it. Trends between faces are barely tested. No measured case had a halogen, a precursor or a large ligand, or was on Mo or a silicide. In all 26 whole reactions that were checked against tabulated enthalpies (of metal halides, carbonyls and RuO₄), all four methods put the way from the gaseous precursor to the film too far uphill, by a mean 1.6 to 1.9 eV a molecule (47% to 57% of the mean size). Their spread doesn't show this error, and how it's shared among the steps is unknown."], "members": [{"member": "Ir(111)", "rev-vdW-DF2": 0.57, "r²SCAN+rVV10": 0.56, "optB88-vdW": 0.87, "RPBE": 1.08}, {"member": "Ir(211)", "rev-vdW-DF2": 0.77, "r²SCAN+rVV10": 0.7, "optB88-vdW": 0.82, "RPBE": 1.01}], "agreement": {"margin": 0.05, "all methods but RPBE": {"on_each_member's_sign": {"agree": 2, "disagree": 0}, "on_each_pair's_order": {"agree": 0, "disagree": 0, "too_close_to_tell": 1}}, "all methods": {"on_each_member's_sign": {"agree": 2, "disagree": 0}, "on_each_pair's_order": {"agree": 0, "disagree": 1}}, "r²SCAN+rVV10 against rev-vdW-DF2": {"on_each_member's_sign": {"agree": 2, "disagree": 0}, "on_each_pair's_order": {"agree": 1, "disagree": 0}, "mean_difference": -0.04, "mean_absolute_difference_as_percent_of_the_mean_size": 6.0, "mean_absolute_difference_in_changes_between_members_as_percent_of_their_mean_size": 30.0}, "optB88-vdW against rev-vdW-DF2": {"on_each_member's_sign": {"agree": 2, "disagree": 0}, "on_each_pair's_order": {"agree": 0, "disagree": 0, "too_close_to_tell": 1}, "mean_difference": 0.175, "mean_absolute_difference_as_percent_of_the_mean_size": 26.1, "mean_absolute_difference_in_changes_between_members_as_percent_of_their_mean_size": 125.0}, "RPBE against rev-vdW-DF2": {"on_each_member's_sign": {"agree": 2, "disagree": 0}, "on_each_pair's_order": {"agree": 0, "disagree": 1}, "mean_difference": 0.375, "mean_absolute_difference_as_percent_of_the_mean_size": 56.0, "mean_absolute_difference_in_changes_between_members_as_percent_of_their_mean_size": 135.0}}}]}